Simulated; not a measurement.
{"formula": "Ba2Zn3Ga", "space_group": "Fmmm", "property": "optical response and colour of a metal", "method": {"name": "r²SCAN", "program": "dft", "known_error": "In our tests on 21 metals, its reflectance near 633 nm missed the measured one by 4 percentage points in the median, but by 19 to 28 in copper, TiN and AuAl₂, and in an earlier test by 38 in VN."}, "notes": ["The spectrum is that of independent particles, without local fields or spin–orbit coupling. The free electrons' damping isn't calculated, but taken as 0.1 eV. The transitions between bands are smeared by 0.1 eV, and their lifetimes, which would smooth peaks and dips, are left out.", "A reflectance is a flat surface's at normal incidence, and the colour is that of its mirror reflection in daylight. They and ε are means over polarisations. The film is free-standing and has that mean ε, and the sunlight is AM1.5G. The sphere is far smaller than the wavelength, and a value for a range is a mean over photon energy. The dip is the lowest clear local minimum from 390 to 750 nm, and its place is only rough.", "The lowest plasmon is taken as the first energy at which ε₁ rises through zero with an ε₂ under 2, or under 5 if that zero is sharp. The strongest peak of energy loss can lie far higher. Over 8 eV ε₁ often grazes zero, so the plasmon can be many eV wide, and another zero could have counted. Its energy hasn't been tested against measurement."], "caution": "The crystal's structure or ground state is in some doubt; see the notes after the results.", "values": {"unscreened_plasma_energy_of_free_electrons_eV": 3.28, "least_unscreened_plasma_energy_over_polarisations_eV": 2.61, "polarisation_of_plasmon_and_onset": "along a", "lowest_plasmon_eV": 9.51, "interband_onset_eV": null, "reflectance_percent": {"450 nm": 32, "550 nm": 55, "633 nm": 60, "650 nm": 61}, "permittivity_at_633_nm": {"ε1": -7.6, "ε2": 7.4}, "dip_in_reflectance": {"wavelength_nm": 460, "reflectance_percent": 32}, "interband_ε2": {"0.5 eV": 74, "0.75 eV": 39, "1 eV": 33, "1.25 eV": 27, "1.5 eV": 17, "2 eV": 7.0, "3 eV": 7.0, "5 eV": 5.3}, "plasmonic_quality_−ε1/ε2_at_633_nm": 1.0, "colour_CIELAB": {"L*": 78, "a*": 0, "b*": 22, "C*": 22}, "sunlight_absorbed_by_an_opaque_piece_percent": 40, "daylight_through_a_10_nm_film_percent": 54, "width_of_hyperbolic_range_eV": 0.0, "absorption_of_a_small_sphere_in_water_um2_per_um3": {"400 to 700 nm": 31, "700 to 1350 nm": 7.2}, "mean_interband_ε2_from_800_to_2500_nm": 35}, "structure": {"cell": {"a": 9.094, "b": 9.585, "c": 15.781}, "sites": [["Ba", "8f", 0.25, 0.25, 0.25], ["Ba", "8h", 0, 0.2335, 0], ["Zn", "8i", 0, 0, 0.1713], ["Zn", "16n", 0.2406, 0, 0.4161], ["Ga", "8i", 0, 0, 0.3358]], "relaxed_in": "r²SCAN", "starting_structure": "a calculated one from the Alexandria database"}, "ground_state": {"method": "r²SCAN", "program": "dft", "energy_above_hull_meV_per_atom": 47, "magnetic_order": "none"}, "notes_on_the_results": {"notes": ["The free electrons' plasma energy is 3.28 eV (3.8 along a, 2.6 along b and 3.4 along c). The plasmon is given for light polarised along a, where the crystal conducts best. With the transitions between bands, the lowest plasmon lies at 9.51 eV, where that polarisation's ε₁ rises through zero and ε₂, with the free electrons' part, is 0.53.", "Up to 8 eV, the mean ε₂ of the transitions between bands has local peaks of 7.2 at 3.2 eV and 5.8 at 5.2 eV. For light polarised along a, the ε₂ of the transitions between bands is already over 1 at 0.3 eV, the lowest energy that is looked at, so no onset is given. A clear window, in which it stays under 1 just above the plasmon, is looked for only where the plasmon lies under 5 eV.", "At 633 nm, by axis, ε is −12 + 8.2i along a, −0.33 + 5.8i along b and −11 + 8.2i along c. Depending on the polarisation, it reflects 74% along a, 34% along b and 72% along c, a contrast of 40 points.", "Between 0.5 and 5 eV, a small sphere of it in water absorbs with its most prominent peak at 2.46 eV, where its cross-section for each volume is 47 μm² per μm³ and ε is −3.9 + 4.1i for the polarisation that absorbs most. By 5 eV that cross-section has risen further, to 88. The sphere's plasmon needs ε₁ near −3.5 and a small ε₂.", "From 2.04 eV to 5.21 eV, ε₁ is negative for one polarisation and positive for another. But to count as hyperbolic it has to be larger in size than ε₂ in both, and no such range is 0.05 eV wide. Within that stretch it comes nearest at 3.52 eV, where ε is −3.0 + 6.1i along a, 3.7 + 5.9i along b and −2.4 + 6.5i along c.", "The remaining notes are on the crystal's structure and ground state.", "Another structure of this formula, one built by analogy with a form of Ca₂Zn₃Ga, in space group Cm, lies 17 meV per atom below the crystal."]}, "run_times": {"this_property": ["r²SCAN single point with independent-particle optics (12 atoms, 192 k-points, 48-point k-mesh for the optics, 184 bands, k·p interpolation between the k-points): 3.1 min on 4 vCPUs (AMD EPYC)."]}}